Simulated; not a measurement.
{"formula": "Mg4Zn3Ga", "space_group": "R-3m", "property": "Bader charges", "method": {"name": "r²SCAN, with Bader's analysis of the density", "program": "our DFT code", "known_error": "In our tests on over 100 crystals, our DFT code's and VASP's mean charges of an element differed by 0.01 e in the median, and by about 0.3 e at most, in perchlorates, where our DFT code's match a calculation with all the electrons."}, "notes": ["Sites are numbered by element in the order of the structure's list, and are given only where an element's atoms differ by 0.05 e or more.", "A Bader charge is not an oxidation state: in a salt it's usually smaller, and in an alloy it also counts how the atoms share the space.", "Our own script averages the atoms' charges, and gives any maximum of the density on a bond between two like atoms of a non-metal or metalloid to those atoms.", "Electrons between the atoms, as in an electride, count as an atom's unless the density has a maximum there."], "values": {"mean_charges_e": {"Mg": 1.55, "Zn": -1.47, "Ga": -1.77}, "charges_of_unlike_sites_e": {"Zn1": -1.55, "Zn2": -1.43}, "mean_basin_volumes_Å3": {"Mg": 6.4, "Zn": 28.1, "Ga": 31.5}}, "structure": {"cell": {"a": 4.647, "c": 22.696}, "sites": [["Mg", "6c", 0, 0, 0.1244], ["Mg", "6c", 0, 0, 0.3745], ["Zn", "3a", 0, 0, 0], ["Zn", "6c", 0, 0, 0.2513], ["Ga", "3b", 0, 0, 0.5]], "relaxed_in": "r²SCAN", "starting_structure": "a calculated one from the Alexandria database"}, "ground_state": {"method": "r²SCAN", "program": "our DFT code", "energy_above_hull_meV_per_atom": 75, "magnetic_order": "none"}, "run_times": {"this_property": ["Our DFT code, r²SCAN single point with Bader charges (8 atoms, 784 k-points): 18 s on 4 vCPUs (AMD EPYC)."]}}